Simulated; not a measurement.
{"formula": "Ca4GdO(BO3)3", "space_group": "Cm", "property": "refractive index and optical absorption", "method": {"name": "r²SCAN by independent particles, moved to HSE06's gap, without excitons, local fields, phonons or spin–orbit coupling", "program": "dft", "known_error": "We have no test on magnets, and in our tests on 54 other crystals with direct gaps over 1.2 eV, it missed the refractive index measured below the gap by 3% on average."}, "notes": ["In a magnet one shift for all transitions is crude, and those within an ion's own shell, which colour many such crystals, are missing. r²SCAN misplaces the f levels of Gd, so the transitions from or to them are unreliable.", "The onsets share the error of HSE06's gap. In our tests on 19 crystals other than halides to which it gave over 6 eV, HSE06 missed the measured gap, mostly an edge of absorption, by 0.65 eV on average, and was usually too narrow.", "The remaining notes are on the crystal's structure and ground state.", "The gap in r²SCAN is typically 20 to 30% too narrow, by our tests.", "r²SCAN can choose the wrong magnetic order, or give one to a crystal that really has none."], "values": {"refractive_index_at_long_wavelengths": 1.72, "electronic_permittivity": 2.95, "refractive_index_at_589_nm": 1.73, "refractive_index_at_589_nm_by_polarisation": {"at 19° from c": 1.72, "along b": 1.73, "at 30° from a": 1.75}, "birefringence_at_long_wavelengths": 0.027, "birefringence_at_589_nm": 0.028, "abbe_number": 58, "onset_of_direct_absorption_at_1_per_μm_eV": 6.36, "onset_above_band_gap_eV": 0.17, "onset_of_direct_absorption_at_10_per_μm_eV": 7.55, "direct_absorption_at_589_nm_per_μm": 0, "efficiency_of_an_ideal_solar_cell_0.5_μm_thick_by_direct_absorption_percent": 0.0}, "measured": ["Measured: size of the birefringence 0.033 (single crystal, at 1064 nm).", "Measured: size of the birefringence 0.035 (single crystal, at 532 nm)."], "structure": {"cell": {"a": 8.077, "b": 15.998, "c": 3.552, "beta": 101.28}, "sites": [["Ca", "4b", 0, 0.1127, 0], ["Ca", "4b", 0.1227, 0.3175, 0.3293], ["Gd", "2a", 0.3592, 0, 0.6728], ["B", "2a", 0.7341, 0, 0.3733], ["B", "4b", 0.3093, 0.1944, 0.7549], ["O", "2a", 0.1855, 0, 0.0924], ["O", "2a", 0.5599, 0, 0.2765], ["O", "4b", 0.1521, 0.1718, 0.5572], ["O", "4b", 0.3201, 0.4253, 0.4214], ["O", "4b", 0.3279, 0.269, 0.9502], ["O", "4b", 0.4472, 0.1429, 0.7527]], "relaxed_in": "r²SCAN", "starting_structure": "a measured one from the Crystallography Open Database"}, "ground_state": {"method": "r²SCAN", "program": "dft", "energy_above_hull_meV_per_atom": 0, "magnetic_order": "antiferromagnetic"}, "notes_on_the_results": {"notes": ["Every transition is moved up by 1.23 eV, which makes the least direct gap 6.18 eV, as in HSE06. That is also its band gap.", "The transition across r²SCAN's least direct gap is weak: its Kane energy 2|p|²/m is 0.04 eV, as a mean over polarisations. That is summed over the 2 transitions within about 0.03 eV of the lowest. The first transition at that point whose mean Kane energy is 1 eV or more lies 1.39 eV higher.", "The polarisations' onsets lie close together: their spread, from where one reaches 1 per μm to where all do, is 0.06 eV.", "Up to 13 eV, the mean ε₂, smoothed, has peaks of 4.0 at 9.8 eV and 3.9 at 12.0 eV."]}, "run_times": {"this_property": ["HSE06 single point with band energies (36 atoms, 12 k-points, bands at 7 k-points, spin-polarised): 2.5 min on 16 vCPUs (AMD EPYC).", "r²SCAN single point with independent-particle optics, 2 runs (36 atoms, 96 k-points, spin-polarised): 2.1 min (1 k-point for the optics, 129 empty bands) and 40 min (164 empty bands) on 16 vCPUs (AMD EPYC).", "Together these used 12 vCPU-hours."]}}